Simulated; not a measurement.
{"formula": "CaGe2", "space_group": "R-3m", "property": "Bader charges", "method": {"name": "r²SCAN, with Bader's analysis of the density", "program": "our DFT code", "known_error": "In our tests on over 100 crystals, our DFT code's and VASP's mean charges of an element differed by 0.01 e in the median, and by about 0.3 e at most, in perchlorates, where our DFT code's match a calculation with all the electrons."}, "notes": ["A Bader charge is not an oxidation state: in a salt it's usually smaller, and in an alloy it also counts how the atoms share the space.", "Our own script averages the atoms' charges, and gives any maximum of the density on a bond between two like atoms of a non-metal or metalloid to those atoms.", "Electrons between the atoms, as in an electride, count as an atom's unless the density has a maximum there."], "values": {"mean_charges_e": {"Ca": 1.38, "Ge": -0.69}, "mean_basin_volumes_Å3": {"Ca": 14.7, "Ge": 27.7}}, "structure": {"cell": {"a": 3.999, "c": 30.387}, "sites": [["Ca", "6c", 0, 0, 0.0808], ["Ge", "6c", 0, 0, 0.1847], ["Ge", "6c", 0, 0, 0.3502]], "relaxed_in": "r²SCAN", "starting_structure": "a calculated one from the Materials Project"}, "ground_state": {"method": "r²SCAN", "program": "our DFT code", "energy_above_hull_meV_per_atom": 0, "magnetic_order": "none"}, "run_times": {"this_property": ["Our DFT code, r²SCAN single point with Bader charges (6 atoms, 722 k-points): 13 s on 4 vCPUs (AMD EPYC)."]}}